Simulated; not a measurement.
{"formula": "Pb4Cu(SO4)2(OH)6", "space_group": "P-1", "property": "orbital make-up of the electronic states", "method": {"name": "r²SCAN+U (U = 3 eV on Cu), with Löwdin's projections of the states", "program": "our DFT code", "known_error": "In our tests on eleven compounds of Cr to Ni, VASP's U, which acts on other orbitals than our DFT code's, gave the d states 1 to 9 points more of the valence edge, in one made the lowest empty state another band's, and moved the d states' centre up by up to 0.4 eV and the anion's p down by up to 0.6 in the five where those were compared, while another choice of orbitals often changes a share by 10 to 60% of itself."}, "notes": ["Our DFT code projects the states on free atoms' orbitals, made orthogonal by Löwdin's method, and our own script averages over energy, so counts and shares are approximate.", "A shell's centre is the mean energy of the middle 80% of its filled states, over all its element's atoms, and its marks are the means around their 10% and 90% points. Its count includes its share of the bonds, so a formally empty shell has one too.", "What a shell has below the lowest energy that is counted, as in the 2s bands of N, O and F, is left out, so its count can be short.", "Energies are from the valence-band top, and states are counted down to −12 eV, or −17 for Pb 6s. A shell may have gaps between its marks, so its centre is a mean and needn't be a level. Weight in a distant band can pull a mark far out, and the centre too.", "The U lowers the filled states of the shell that it acts on and raises the empty ones, so these figures depend on its size.", "The shares of the highest filled and the lowest empty state are means over any states that are degenerate with them. Those within 0.3 eV can differ, since a flatter band nearby can outweigh that state.", "The rest of the states lies in shells that aren't named, such as most elements' outer s, or in no orbital, as between the atoms. Most metals' empty p shells aren't projected on, so their neighbours' counts and shares take in part of that weight.", "These states are calculated without spin–orbit coupling, which would split Pb 6p.", "The remaining notes are on the crystal's structure and ground state.", "In our tests on ten oxides and oxychlorides of divalent Cu, the gap in r²SCAN with a U missed measured ones by 0.4 eV on average, and was from 1.0 too narrow to 0.4 too wide.", "r²SCAN+U can choose the wrong magnetic order, or give one to a crystal that really has none.", "Where Cu is beyond divalent, the gap and the moments can be false: r²SCAN with a U gave both to LaCuO₃, whose films are paramagnetic metals (Wang et al., arXiv:2504.07369, 2025)."], "caution": "The crystal's structure or ground state is in some doubt; see the notes after the results.", "values": {"filled_shells": {"Pb 6s": {"electrons_per_atom": 1.9, "centre_eV": -5.05, "lower_mark_eV": -7.4, "upper_mark_eV": -0.4}, "Pb 6p": {"electrons_per_atom": 0.9, "centre_eV": -3.03, "lower_mark_eV": -6.7, "upper_mark_eV": -0.6}, "Cu 3d": {"electrons_per_atom": 9.2, "centre_eV": -2.95, "lower_mark_eV": -5.2, "upper_mark_eV": -1.2}, "H 1s": {"electrons_per_atom": 0.3, "centre_eV": -5.82, "lower_mark_eV": -7.5, "upper_mark_eV": -3.7}, "S 3p": {"electrons_per_atom": 1.2, "centre_eV": -6.24, "lower_mark_eV": -7.1, "upper_mark_eV": -4.3}, "O 2p": {"electrons_per_atom": 4.9, "centre_eV": -3.04, "lower_mark_eV": -6.7, "upper_mark_eV": -0.6}}, "shares_within_0.3_eV_of_the_valence_band_top_percent": {"O 2p": 70, "Pb 6s": 16, "Pb 6p": 6, "Cu 3d": 6, "the rest": 2}, "shares_within_0.3_eV_of_the_conduction_band_bottom_percent": {"Cu 3d": 67, "O 2p": 23, "Pb 6p": 4, "the rest": 6}, "shares_of_the_highest_filled_state_percent": {"O 2p": 70, "Cu 3d": 12, "Pb 6s": 11, "Pb 6p": 5, "the rest": 2}, "shares_of_the_lowest_empty_state_percent": {"Cu 3d": 67, "O 2p": 22, "Pb 6p": 5, "the rest": 6}, "other_spins_edge_below_the_valence_band_top_eV": 0.11, "other_spins_edge_above_the_conduction_band_bottom_eV": 1.5, "top_and_bottom_have_opposite_spins": true}, "structure": {"cell": {"a": 5.819, "b": 7.979, "c": 7.982, "alpha": 111.92, "beta": 97.65, "gamma": 100.12}, "sites": [["Pb", "2i", 0.3693, 0.2552, 0.4883], ["Pb", "2i", 0.4424, 0.7291, 0.9537], ["Cu", "1a", 0, 0, 0], ["H", "2i", 0.1576, 0.3446, 0.1946], ["H", "2i", 0.1809, 0.59, 0.5494], ["H", "2i", 0.2184, 0.9199, 0.7499], ["S", "2i", 0.06, 0.7374, 0.2767], ["O", "2i", 0.0846, 0.8097, 0.482], ["O", "2i", 0.1706, 0.5777, 0.2158], ["O", "2i", 0.1871, 0.8856, 0.2275], ["O", "2i", 0.1977, 0.3178, 0.811], ["O", "2i", 0.2103, 0.2325, 0.1861], ["O", "2i", 0.2759, 0.957, 0.8815], ["O", "2i", 0.3221, 0.5638, 0.6031]], "relaxed_in": "r²SCAN+U (U = 3 eV on Cu)", "starting_structure": "a measured one from the Crystallography Open Database"}, "ground_state": {"method": "r²SCAN+U", "program": "our DFT code", "energy_above_hull_meV_per_atom": 0, "magnetic_order": "ferromagnetic", "kind_of_order_is_decided_in_this_method": false}, "notes_on_the_results": {"notes": ["The remaining notes are on the crystal's structure and ground state.", "The magnetic order is undecided, since the lowest states are too close to rank with confidence.", "The electrons with a U may settle in several states, and this is the lowest that a search found in this cell."]}, "run_times": {"this_property": ["Our DFT code, r²SCAN+U single point with density of states (27 atoms, 80 k-points, 640-point k-mesh for the density of states, spin-polarised): 6.0 min on 16 vCPUs (AMD EPYC)."]}}